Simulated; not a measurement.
{"formula": "ZnTa2O6", "space_group": "Pbcn", "property": "point defect", "of": {"defect": "Zn vacancy"}, "method": {"name": "r²SCAN supercell at one k-point, searched from several starting structures in PBEsol, corrected for its size, and set against HSE06's band edges", "program": "VASP 6.6.1, with our DFT code for the band edges and the permittivity, and pydefect 0.10.1 for the correction", "known_error": "This sort of defect wasn't checked systematically, but donors' levels deeper than 0.1 eV were 0.4 eV from measured ones on average, and anion vacancies' 0.6 eV; formation energies were 0.5 eV off for Schottky and Frenkel pairs, nearly all in halides, and a like calculation of neutral oxygen vacancies was 0.8 eV off."}, "notes": ["Charges from +4 to −2 were calculated, in a supercell of 144 atoms whose images lie 10.1 Å apart. There, at one mean-value k-point, away from Γ, VASP relaxed 43 defect structures with PBEsol, and then, with r²SCAN, the best at each charge that the defect held. A relaxation stops, often at its first step in the second functional, once it is predicted to gain under 4 meV more in the first or 8 meV in the second, and that gain is counted. One that runs out of steps may have up to 50 meV left. The size correction (after Kumagai and Oba) uses a static permittivity of 27 to 52 by axis.", "At a charge of 0 or above, the vacancy's holes can bond the anions around it in many ways. So further starting structures brought those anions together, or moved one towards the empty site. The most promising new structures, if any, were also relaxed in r²SCAN, and count where it finds them clearly lower. A still lower one isn't ruled out.", "Only the nearest neighbours are listed, so longer bonds may be left out. In such a compound of Ta, HSE06's gap may be too wide as well as too narrow, and the levels' depths err with it. The edges' error also passes into the formation energies of charged states, and of those with a shallow or localised carrier.", "The remaining notes are on the crystal's structure and ground state.", "In a wide-gap oxide of Ti, V, Nb, Ta, Mo or W, the gap in r²SCAN is typically 0 to 15% below the measured edge of absorption, by our tests."], "caution": "Some of these results are doubtful; see the notes after them.", "structure": {"cell": {"a": 4.707, "b": 17.119, "c": 5.059}, "sites": [["Zn", "4c", 0, 0.1022, 0.25], ["Ta", "4c", 0, 0.444, 0.25], ["Ta", "4c", 0, 0.7802, 0.25], ["O", "8d", 0.2187, 0.4646, 0.5719], ["O", "8d", 0.2299, 0.1286, 0.5987], ["O", "8d", 0.239, 0.2106, 0.0738]], "relaxed_in": "r²SCAN", "starting_structure": "a measured one from the Crystallography Open Database"}, "values": {"host_band_gap_eV": 4.65, "stable_charges": null, "transition_levels": [{"charges": "+3/+2", "above_valence_band_eV": null, "below_conduction_band_eV": null}, {"charges": "+2/-2", "above_valence_band_eV": null, "below_conduction_band_eV": null}], "formation_energy_with_fermi_level_at_valence_band_top_eV": {"+4": 0.44, "+3": 0.08, "+2": null, "+1": 2.8, "0": 4.41, "-2": 6.01}, "formation_energy_with_fermi_level_in_mid_gap_eV": 1.36, "growth_for_these_energies": {"favours_the_defect": "most", "chemical_potentials_from_elements_at_0_K_eV": {"Zn": -2.41}, "in_equilibrium_with": ["O₂ gas at 1000 K and 1 bar", "solid Ta₂O₅ (structure by analogy)"]}, "opposite_growth": {"chemical_potentials_from_elements_at_0_K_eV": {"Zn": 0.0}, "in_equilibrium_with": ["elemental Zn"], "adds_to_formation_energy_eV": 2.41}, "unpaired_electrons": {"+3": 1, "+2": 0, "-2": 0}}, "ground_state": {"method": "r²SCAN", "program": "our DFT code", "energy_above_hull_meV_per_atom": 0, "magnetic_order": "none"}, "notes_on_the_results": {"notes": ["Aligned by the mean electrostatic potential, HSE06's valence-band top lies 0.80 eV below r²SCAN's, and its conduction-band bottom 0.35 eV above r²SCAN's, whose gap is 3.50 eV with the supercell's settings. These values leave out spin–orbit coupling, which narrows the ground state's gap by 0.09 eV. Unless it is said below, a deep level stays put while those edges move, so its depth changes by that edge's shift.", "At a charge of −2, its 6 nearest O (at first 1.97 to 2.35 Å away) move about 0.1 Å outwards. At a charge of +3, with one unpaired electron and 84% of the atoms' spin on two O, one O atom nearby moves 2.0 Å, into the empty site, and then has 2 O at 1.32 to 1.40 Å.", "At a charge of +4 it or the atoms near it can rearrange, but the best such structure that was found misses being stable by 0.36 eV where it comes nearest: one O atom nearby moves 2.6 Å, into the empty site, and then has 2 O at 1.37 Å.", "The following capture's numbers are only for information, and aren't settled, since the energy of one of its two charges isn't. At a charge of +3 the defect can capture an electron from the conduction-band bottom, which frees 3.36 eV. The atoms then move, by 3.7 amu^½ Å in mass-weighted distance, and give 1.39 eV to phonons, so the emission peaks at 1.97 eV. Of that relaxation, 0.26 eV is the correction for the cell's size, mostly for the ions' polarisation beyond it. The motion and its forces are only those within the cell. By the forces that set off that motion, the phonons' mean energy is 86 meV, and so the Huang–Rhys factor is 16. That makes the band 0.81 eV wide at half its height in the cold, and 0.84 eV at 300 K. The two states' parabolas cross 0.70 eV up, which is the classical barrier to capture without light. Any error in HSE06's gap passes into these energies. This capture is at the level (+3/+2), 1.29 eV above the valence-band top and 3.36 eV below the conduction-band bottom. That isn't among the levels above, since the state at a charge of +2 misses being stable by 0.11 eV where it comes nearest. In that state, one O atom nearby moves 2.1 Å, into the empty site, and then has 2 O at 1.46 to 1.49 Å.", "The closed shell at a charge of +2 came out unstable beside a stable open one, from whose structure it wasn't started. So a lower form or spin of it may have been missed, and its energy and levels aren't settled. With the Fermi level at the valence-band top, Ta on Zn's site and a distant vacancy of Ta together cost 2.7 eV less, so there this vacancy may turn into such a pair.", "These numbers aren't settled, and are only for information. The charges that came out stable are +3 and −2. With the Fermi level at the valence-band top, the formation energy came out at 1.38 eV at a charge of +2. Counted from the valence-band top, the runs put the level (+3/−2) at 1.19 eV.", "With the Fermi level at the valence-band top, the formation energy is 5.13 eV at a charge of −1. By these runs that charge is never stable.", "O₂ is taken as no richer than at 1000 K and 1 bar, and all else is at 0 K. With the Fermi level less than 1.65 eV below the conduction-band bottom its energy is below zero, so it would form until it had pushed the Fermi level back."]}, "run_times": {"this_property": ["Our DFT code, r²SCAN single point (36 atoms, 24 k-points): 17 s on 4 vCPUs (AMD EPYC).", "Our DFT code, HSE06 single point with band energies (36 atoms, 18 k-points, bands at 5 k-points): 3.6 min on 16 vCPUs (AMD EPYC).", "Our DFT code, r²SCAN single point with band energies (36 atoms, 50 k-points, bands at 4 k-points): 11 s on 16 vCPUs (AMD EPYC).", "Our DFT code, r²SCAN DFPT Γ-point phonons, permittivity and Born charges with their ground state (36 atoms, 24 k-points, further k-points of its own for the field's response): 2.3 min on 16 vCPUs (AMD EPYC).", "pydefect, finite-size charge corrections, 48 runs: 2 to 6 s each on 4 vCPUs, summing to 2.4 min.", "Its runs, timed or not, include those on the perfect crystal, and any on an element, but not those behind its hull of competing phases."]}}